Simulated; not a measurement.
{"formula": "NiO2", "space_group": "P6_3mc", "property": "dielectric response", "method": {"name": "r²SCAN+U (U = 2.4 eV on Ni) perturbation theory for the field, and r²SCAN+U+rVV10 (U = 2.4 eV on Ni) finite displacements for the vibrations, at 0 K", "program": "dft", "known_error": "In our tests against measurements, in r²SCAN without a U, electronic permittivities over 5, in transition metals' compounds, were typically 16% too high (12 crystals), and static ones under 20 in those compounds were 13% off (10, mostly measured at room temperature)."}, "notes": ["The indices and the reflectance, at normal incidence, hold well below the gap and above the vibrations, and the polarisability is by Clausius and Mossotti's relation. A single permittivity is a mean over directions, and the single index and the reflectance follow from the mean electronic permittivity. The principal indices are listed lowest first, and the birefringence is their spread.", "Tensors have x along a and y in the plane of a and b, and a Born tensor is that of the atom at its site's listed position, with a row for each direction of the field. An element's sites are numbered in the structure's order.", "The listed frequencies are harmonic, at Γ and transverse, with each degenerate set given once. Stability away from Γ wasn't calculated.", "The static permittivity is for a cell that keeps its shape, so it leaves out any part from a piezoelectric strain.", "The remaining notes are on the crystal's structure and ground state.", "In a compound of low-spin Fe, Co or Ni without moments, the gap in r²SCAN+U+rVV10 can be too wide as well as too narrow."], "structure": {"cell": {"a": 2.77, "c": 8.703}, "sites": [["Ni", "2b", "1/3", "2/3", 0], ["O", "2a", 0, 0, 0.1085], ["O", "2b", "1/3", "2/3", 0.3916]], "relaxed_in": "r²SCAN+U+rVV10 (U = 2.4 eV on Ni)", "starting_structure": "a calculated one from the Alexandria database"}, "values": {"static_permittivity": 12.6, "electronic_permittivity": 9.7, "ionic_permittivity": 2.92, "refractive_index": 3.12, "principal_refractive_indices": [2.039, 3.532, 3.532], "birefringence": 1.493, "reflectance_below_the_gap": 0.264, "electronic_polarisability_Å3_per_formula_unit": 5.13, "static_permittivity_tensor": [[16.8, 0, 0], [0, 16.8, 0], [0, 0, 4.21]], "electronic_permittivity_tensor": [[12.5, 0, 0], [0, 12.5, 0], [0, 0, 4.16]], "born_charges_e": [{"site": "Ni", "mean": 3.1, "tensor": [[4.37, 0, 0], [0, 4.37, 0], [0, 0, 0.54]]}, {"site": "O1", "mean": -1.56, "tensor": [[-2.21, 0, 0], [0, -2.21, 0], [0, 0, -0.27]]}, {"site": "O2", "mean": -1.53, "tensor": [[-2.16, 0, 0], [0, -2.16, 0], [0, 0, -0.27]]}], "infrared_active_frequencies_cm-1": [545, 601, 604, 692], "permittivity_that_each_adds": [0.01, 2.9, 0.0, 0.02], "other_optical_frequencies_cm-1": [39, 76, 543, 593, 606, 703], "highest_polar_longitudinal_frequency_cm-1": 698}, "ground_state": {"method": "r²SCAN+U+rVV10", "program": "dft", "energy_above_hull_meV_per_atom": 155, "magnetic_order": "none"}, "notes_on_the_results": {"notes": ["Of the 2.92 that the ions add to the mean permittivity, 2.90 comes from the vibration at 601 cm⁻¹ (kinetic energy 65% O and 35% Ni). The polar vibrations' mean frequency, weighted by what each adds and taken over inverse squares, is 601 cm⁻¹.", "The lowest optical vibration's kinetic energy is 65% Ni and 35% O, and the highest one's 66% O and 34% Ni."]}, "run_times": {"this_property": ["r²SCAN+U+rVV10 finite-difference Γ-point phonons with their ground state (6 atoms, 300 k-points): 10 s on 16 vCPUs (AMD EPYC).", "r²SCAN+U DFPT permittivity and Born charges with their ground state (6 atoms, 300 k-points, further k-points of its own for the field's response): 37 s on 4 vCPUs (AMD EPYC).", "Together these used 5.1 vCPU-minutes."]}}